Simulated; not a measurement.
{"formula": "NbNi6Cu", "space_group": "P-6m2", "property": "relaxed structure and formation energy", "method": {"name": "r²SCAN", "program": "dft", "known_error": "On alloys and other crystals with few anions or none in our tests, it missed measured formation enthalpies by 0.05 eV per atom and volumes by 1.5% on average. Its competing phases and elements may have used any of our builds. Put on one zero, their energies agreed within 0.13 meV per atom in nine of ten, but about one magnetic run in fifty ended in another state."}, "notes": ["A learned potential took the relaxation's first steps, and DFT finished it. No distortion of lower symmetry was looked for, except any that an order of spins or orbitals brings, so the crystal may be unstable against one.", "The hull is built from a list of measured and predicted phases of these elements, in the same method. Most of those were relaxed by a learned potential and then loosely by DFT, which in a few left the potential's cell as it was.", "In our tests the cohesive energies of 22 transition metals missed by 0.4 eV per atom on average, and a compound carries its elements' errors in proportion.", "The states at the Fermi level are averaged over about 0.1 eV.", "A label such as Ni1 counts that element's sites, in the structure's order.", "The formation energy is relative to bcc Nb, ferromagnetic fcc Ni and fcc Cu.", "Our list of phases has no other structure of this formula, so none was compared."], "values": {"formation_energy_eV_per_atom": -0.064, "energy_above_hull_meV_per_atom": 77, "cohesive_energy_eV_per_atom": 4.84, "band_gap_eV": 0.0, "states_at_fermi_level_per_eV_per_atom": 0.64, "unenhanced_sommerfeld_coefficient_mJ_per_K2_per_mol_of_atoms": 1.5, "density_g_per_cm3": 9.28, "volume_Å3_per_atom": 11.38, "magnetic_order": "none", "dimensions_of_bonding": 3, "is_polar": false, "nearest_neighbours_Å": {"Ni–Ni": 2.45, "Ni–Cu": 2.51, "Nb–Ni": 2.54}, "neighbours": {"Nb": "12 Ni at 2.54 Å [anticuboctahedron]", "Ni1": "8 Ni (4 at 2.49, 2 at 2.54 and 2 at 2.55 Å), 2 Cu at 2.51 Å and 2 Nb at 2.54 Å [anticuboctahedron]", "Ni2": "8 Ni (2 at 2.45, 4 at 2.49 and 2 at 2.64 Å), 2 Nb at 2.54 Å and 2 Cu at 2.54 Å [anticuboctahedron]", "Cu": "12 Ni (6 at 2.51 and 6 at 2.54 Å) [anticuboctahedron]"}, "shortest_distances_of_other_pairs_Å": {"Nb–Cu": 3.57}, "lowest_mixture_of_other_formulas": [{"formula": "NbNi3", "space_group": "Pmmn", "share_of_atoms": 0.5, "formation_energy_eV_per_atom": -0.281, "structure_is_from": "the Materials Project"}, {"formula": "Ni", "share_of_atoms": 0.375}, {"formula": "Cu", "share_of_atoms": 0.125}], "energy_above_that_mixture_meV_per_atom": 77}, "structure": {"cell": {"a": 5.084, "c": 4.066}, "sites": [["Nb", "1a", 0, 0, 0], ["Ni", "3j", 0.4998, 0.5002, 0], ["Ni", "3k", 0.8272, 0.1728, 0.5], ["Cu", "1d", "1/3", "2/3", 0.5]], "relaxed_in": "r²SCAN", "before_relaxation": {"source": "a calculated one from the Alexandria database", "space_group": "P-6m2", "cell": {"a": 5.149, "c": 4.118}, "sites": [["Nb", "1a", 0, 0, 0], ["Ni", "3j", 0.4998, 0.5002, 0], ["Ni", "3k", 0.8274, 0.1726, 0.5], ["Cu", "1d", "1/3", "2/3", 0.5]]}}, "notes_on_the_results": {"notes": ["No lower state came from starting with parallel or opposed spins."]}, "run_times": {"relaxation_and_ground_state": ["The learned potential PET-OMat, first guess at the structure, which DFT may not use (8 atoms): 7 s on 4 vCPUs (AMD EPYC).", "r²SCAN single point, 9 runs (8 atoms): from 16 s (640 k-points, light settings) to 92 s (640 k-points, spin-polarised, light settings) on 4 vCPUs (Intel Xeon), summing to 7.9 min.", "r²SCAN single point, 2 runs (16 atoms, 320 k-points, spin-polarised, light settings): 13 to 28 s each on 16 vCPUs (AMD EPYC).", "r²SCAN relaxation (8 atoms, 576 k-points, 5 steps): 31 s on 4 vCPUs (Intel Xeon).", "r²SCAN single point with band energies (8 atoms, 640 k-points, bands at 209 k-points): 53 s on 4 vCPUs (Intel Xeon).", "Together these used 48 vCPU-minutes."]}}